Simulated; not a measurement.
{"material": "amorphous In₁₆P₁₂Te₇₂", "nominal_atomic_percent": {"In": 16.0, "P": 12.0, "Te": 72.0}, "how_its_cells_were_made": "A learned potential (a NEP) cooled 6 melts of about 100 atoms (starting temperature 1200 K) at 0.7 K/ps, under 0.3 GPa, and another, PET-MAD, annealed them. VASP, in r²SCAN+rVV10 without spin, then relaxed each glass's atoms and volume at 0 K. The melts were cooled under a load, which was chosen to bring six trial glasses near their measured densities. So fast a quench leaves more disorder than a real glass has, and the composition may really crystallise or unmix.", "cell": "Number 6 of 6. One cell's values scatter about the glass's.", "atoms_in_the_cell": {"In": 16, "P": 12, "Te": 72}, "structure": {"method": "A learned potential's quench, last relaxed in r²SCAN+rVV10 by our DFT code.", "cubic_cell_side_angstrom": 15.019, "positions_angstrom": {"In": [[9.3, 2.1, 13.28], [9.92, 2.13, 8.4], [0.16, 10.52, 14.52], [2.62, 14.96, 7.68], [12.95, 8.78, 7.14], [6.01, 12.34, 7.41], [13.73, 7.04, 11.89], [3.12, 4.83, 14.21], [13.96, 13.01, 6.24], [3.49, 8.84, 14.0], [10.6, 14.84, 3.73], [12.24, 10.86, 12.19], [8.46, 11.13, 3.86], [8.63, 13.67, 11.13], [13.08, 2.48, 1.15], [7.38, 14.28, 1.03]], "P": [[8.89, 7.15, 0.62], [4.34, 6.36, 7.24], [5.5, 8.99, 8.85], [3.34, 4.38, 7.65], [3.64, 7.73, 8.86], [4.74, 7.02, 10.7], [7.74, 7.63, 2.48], [6.7, 7.27, 9.66], [2.4, 4.98, 9.57], [5.71, 3.93, 9.11], [4.35, 4.83, 10.67], [6.35, 5.79, 8.05]], "Te": [[4.22, 0.95, 0.44], [7.4, 3.69, 0.23], [0.49, 13.44, 14.05], [13.86, 9.0, 3.16], [9.9, 8.58, 3.7], [9.53, 11.65, 6.57], [14.45, 7.0, 9.04], [7.51, 4.04, 10.91], [3.6, 1.2, 10.01], [6.24, 10.82, 14.53], [4.92, 6.79, 0.41], [1.22, 13.32, 11.23], [6.3, 9.75, 2.36], [11.14, 13.96, 6.46], [12.98, 4.88, 2.61], [12.75, 13.56, 13.26], [13.38, 0.46, 3.33], [2.3, 1.2, 3.64], [7.52, 1.65, 7.05], [5.14, 13.09, 2.47], [5.31, 12.28, 11.94], [6.17, 9.53, 6.55], [14.82, 0.27, 7.81], [14.16, 13.14, 2.1], [7.18, 0.06, 13.23], [1.67, 4.07, 1.49], [3.31, 12.31, 8.31], [4.66, 4.6, 3.29], [4.55, 2.66, 13.27], [13.78, 14.43, 10.56], [3.08, 6.84, 2.67], [10.97, 8.26, 11.39], [12.44, 10.13, 0.28], [3.56, 13.44, 14.53], [10.55, 4.65, 12.54], [8.29, 9.55, 13.1], [9.61, 2.38, 4.25], [9.93, 4.86, 9.48], [10.53, 9.49, 8.86], [10.85, 1.08, 0.32], [14.61, 6.15, 0.75], [14.56, 11.03, 8.24], [1.58, 4.94, 5.91], [6.92, 5.94, 4.15], [9.71, 4.88, 1.33], [0.53, 2.03, 14.93], [14.91, 9.75, 11.83], [0.27, 8.07, 5.32], [13.27, 4.17, 12.34], [9.77, 12.84, 1.95], [1.84, 10.31, 6.51], [10.55, 0.71, 10.75], [11.8, 2.3, 6.3], [9.75, 11.97, 13.2], [0.84, 12.19, 4.31], [6.47, 14.97, 8.93], [7.23, 1.81, 2.43], [6.8, 13.38, 4.74], [0.44, 2.58, 5.18], [2.2, 9.91, 1.24], [1.65, 6.74, 12.83], [7.47, 6.48, 13.63], [7.28, 11.42, 9.98], [11.96, 11.93, 9.5], [12.08, 10.43, 4.78], [12.32, 7.46, 14.58], [9.0, 6.02, 6.87], [3.26, 10.45, 11.66], [1.32, 2.87, 10.37], [11.71, 6.3, 5.91], [12.98, 4.85, 7.97], [4.19, 0.94, 5.58]]}}, "density": {"method": "The volume that VASP's r²SCAN+rVV10 gave after the learned potential's quench.", "known_error": "It was about 4% under the measured density in 32 chalcogenide glasses and films.", "g_per_cm3": 5.59}, "thermal_conductivity": {"method": "Calculated by the harmonic theory of Allen and Feldman, in r²SCAN+rVV10 without spin, by our plane-wave PAW DFT code. That relaxed the cell's atoms again at its volume, to 0.003 eV/Å, and found its force constants by perturbation theory, at 300 eV and Γ. They were interpolated to 4×4×4 wavevectors. The long-ranged forces of the Born charges are left out in this cell, where the filled and empty levels at that k-point, which may be a defect's, lie within 0.5 eV, and the levels there are smeared by 0.05 eV. A mode's diffusivity sums its couplings to the others by the heat flux, and we gave that sum's delta function a Gaussian's standard deviation of 0.3 meV, which is four spacings of the lower half of the modes. The modes have Bose–Einstein statistics, and the structure is frozen at every temperature. Anharmonicity, the long free paths of sound waves, any electrons' heat and a film's interfaces are left out.", "known_error": "It usually reads low, and it failed its check on changes. For about 35 chalcogenide glasses and films at room temperature, it gave a median of about 0.75 of the measured value, and 0.6 to 1.15 for eight in ten. Most bulk selenides read about 0.7, as did Ge₂Sb₂Te₅, the best-measured film, while one laboratory's films and two Te-rich glasses mostly read high. It followed the changes among bulk Ge–Ga–Se glasses, but among like tellurides it did worse than assuming none. Other temperatures are unchecked, and many such glasses soften or crystallise below 600 K.", "at_300_k_w_per_m_k": 0.135, "along_x_y_and_z_at_300_k_w_per_m_k": [0.133, 0.133, 0.139], "by_temperature_w_per_m_k": {"100 K": 0.127, "150 K": 0.132, "200 K": 0.134, "250 K": 0.134, "300 K": 0.135, "400 K": 0.135, "500 K": 0.136, "600 K": 0.136}}, "run_times": ["r²SCAN+rVV10 relaxation, perturbation theory and Allen–Feldman sums in our DFT code (100 atoms): 2,714 s on 16 vCPUs (AMD EPYC)."]}